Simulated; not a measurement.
{"layers_of": "dmap", "formula": "C5H12NO", "series": "Only the coverage changes.", "abbreviations": {"dmap": "1-dimethylamino-2-propoxide, C5H12NO"}, "face": "η₂-CuAl(001)", "about": "Part of a network of reactions for the thermal atomic layer deposition of CuAl on itself. The slab was cut from the crystal at rev-vdW-DF2's lattice (a = 12.064, b = 4.085, c = 6.914 Å), and is 11.3 Å thick, with its lowest 70% of atoms held and Al and Cu outermost. That cell is monoclinic, with β = 124.9°. In rev-vdW-DF2 it had the lowest surface energy of 43 endings of 6 low-index faces that aren't polar, each in its smallest cell, at chemical potentials midway between those of the film's equilibria with its two neighbouring solids. In rev-vdW-DF2's tests of this slab with Cl, CO and an adatom, a finer k-mesh than the energies' moved an energy of adsorption by up to 0.02 eV (1.6%), a wider cell (where the site was the same) by 0.01 eV (1.1%), and more held layers by 0.05 eV (3.6%), where the percentages are of those energies' mean size. The film is taken to be this form of the crystal, though it may grow in another, or be amorphous.", "method": "Plane-wave PAW DFT in our DFT code. rev-vdW-DF2 made the structures and vibrations, from starts that learned potentials proposed, and r²SCAN+rVV10, optB88-vdW and RPBE are single points on those structures. optB88-vdW is close kin to rev-vdW-DF2, so their agreement shows little. RPBE has no dispersion, so it binds large fragments too weakly, to the slab and to each other. A star marks what is adsorbed. Energies are electronic, with no zero-point energy unless they say so. PET-MAD ran with D3 dispersion. The slab is Al72Cu66, with its lowest 96 atoms held, in a cell of 1.48 nm² by 32.5 Å, with a dipole correction. Its k-mesh is 2×2 shifted for structures and 3×3 shifted for energies, which are extrapolated from a Gaussian smearing of 0.2 eV. Each energy had a search for lower electronic states. rev-vdW-DF2's also tested for a magnet, and the other methods have spin only where it found one. Each layer is the lowest that was found with every copy whole and touching the slab, and with no atom of the slab over about 1.8 Å from its site. It has to repeat with the cell, so an order that doesn't fit is missed. Copies may not come within bonding distance, of about 1.25 single bonds, except by metal, Si or B atoms, or as bare P. Nothing here tests a layer against breaking up, or against a compound of the film. The cell holds only a few copies, and some counts can't pack evenly in it. So where the binding jumps, and by how much, depends on the cell as well as on the ligand. ", "known_errors": ["Against 9 binding energies of H, O and small molecules on Ru, Rh and Ir, derived from measurements, the mean absolute error was 0.33 eV (29% of the mean size) in rev-vdW-DF2, 0.49 (43%) in r²SCAN+rVV10, 0.33 (29%) in optB88-vdW and 0.29 (25%) in RPBE. In rev-vdW-DF2, all of them were too strong. RPBE's error is mostly that of NH₃ and two alkanes, which it binds too weakly or not at all. In rev-vdW-DF2, 7 differences between them of over 0.2 eV (0.61 on average) were 25% off, and 100% had the right sign. So rev-vdW-DF2 missed our pass mark (0.2 eV and 25%, with differences under 50% off and 85% right in sign). Trends between faces are barely tested. No measured case had a halogen, a precursor or a large ligand, or was on Mo or a compound.", "Against the 7 densest layers seen in vacuum on Ru and Rh, the mean absolute error was 0.10 of a layer (17% of the mean size) in rev-vdW-DF2, 0.14 (23%) in r²SCAN+rVV10, 0.10 (17%) in optB88-vdW and 0.08 (14%) in RPBE. Ours end where one more molecule binds by under 30 kT, partly at assumed temperatures, and Cl's and Br's were 56% and 31% too dense in rev-vdW-DF2, though slow sticking may limit the measured ones. Against 2 measured falls of binding with coverage on Ru, the mean absolute error was 0.18 eV (41% of the mean size) in rev-vdW-DF2, 0.15 (34%) in r²SCAN+rVV10, 0.18 (40%) in optB88-vdW and 0.07 (16%) in RPBE. So rev-vdW-DF2 met our pass mark (20% in the layers, and 0.2 eV and 50% in the falls). No measured case was of a large ligand, or on Mo or a compound.", "For 42 random fragments and faces, a search twice as long from another seed differed by 0.010 eV a copy on average over 216 counts (4% of their mean change with coverage), and 0.24 at worst, where no atom of the slab had moved by over 0.8 Å. Where one had, it was 0.037 eV a copy on average over 69 counts (11% of their mean change with coverage), and 0.23 at worst.", "In 54 random cases with no spin in the narrower cells, VASP's r²SCAN+rVV10 gave the changes in a copy's mean energy with coverage within 0.011 eV of this program's on average (2.4% of their mean size), and 0.05 eV at worst."], "search": "At each count the learned potential PET-MAD began 64 to 96 relaxations, of ordered and random arrangements and of changes to the lowest. Another learned potential also ranked the lowest, with short anneals. DFT relaxed up to 5 of each count, and a lower one may exist.", "reaction": "5 CH4(g) + H2O(g) + NH3(g) → dmap* + 6.5 H2(g)", "how_to_read": "A further copy's energy is the mean for those added since the row before. Structures have z from the clean slab's highest atom, and leave out H. Distances between copies leave out H.", "clean_face_in_rev-vdW-DF2": {"sides_Å": [[12.74, 0.0], [-3.93, 11.61]], "repeats_of_its_smallest_cell": 6, "work_function_eV": 4.1, "highest_atoms_Å": "Cu 5.43 1.84 -1.24; Cu 4.12 5.71 -1.24; Cu 11.80 1.84 -1.24; Cu 2.81 9.58 -1.24; Cu 10.49 5.71 -1.24; Cu 9.18 9.58 -1.24; Cu 1.22 0.41 -1.15; Cu -0.09 4.28 -1.15; Cu 7.58 0.41 -1.15; Cu -1.40 8.15 -1.15; Cu 6.27 4.28 -1.15; Cu 4.96 8.15 -1.15; Al 1.36 11.24 -0.17; Al 3.98 3.50 -0.17; Al 7.73 11.24 -0.17; Al 2.67 7.37 -0.17; Al 10.35 3.51 -0.17; Al 9.05 7.38 -0.16; Cu 3.32 1.12 -0.03; Cu 2.01 4.99 -0.03; Cu 9.69 1.12 -0.03; Cu 0.70 8.86 -0.03; Cu 8.38 5.00 -0.03; Cu 7.07 8.86 -0.03; Al -1.30 10.34 0.00; Al 1.32 2.60 0.00; Al 5.07 10.34 0.00; Al 0.01 6.47 0.00; Al 7.69 2.60 0.00; Al 6.38 6.47 0.00"}, "layers": [{"copies": 1, "per_nm²": 0.7, "each_further_copy_eV": {"rev-vdW-DF2": 2.26, "r²SCAN+rVV10": 2.68, "optB88-vdW": 2.04, "RPBE": 4.64, "range": "2.60 eV, 90% of their mean size (0.64 eV without RPBE)", "signs": "agree"}, "in_rev-vdW-DF2": {"copies_by_their_bonds": {"N to 1 Al; O to 1 Al": 1}, "bonds_to_the_slab_Å": {"N–Al": "2.16", "O–Al": "1.77"}, "mean_bader_charge_e": -0.97, "work_function_eV": 3.47, "largest_move_of_a_slab_atom_Å": 0.33, "structure_Å": "C 3.17 8.59 3.52; C 4.23 8.56 2.42; O 4.44 9.85 1.94; C 5.56 7.91 2.87; N 5.86 6.52 2.38; C 7.12 6.09 3.04; C 4.80 5.57 2.78"}}, {"copies": 2, "per_nm²": 1.4, "each_further_copy_eV": {"rev-vdW-DF2": 2.28, "r²SCAN+rVV10": 2.72, "optB88-vdW": 2.02, "RPBE": 4.73, "range": "2.71 eV, 92% of their mean size (0.70 eV without RPBE)", "signs": "agree"}, "mean_of_all_copies_eV": {"rev-vdW-DF2": 2.27, "r²SCAN+rVV10": 2.7, "optB88-vdW": 2.03, "RPBE": 4.68}, "in_rev-vdW-DF2": {"copies_by_their_bonds": {"N to 1 Al; O to 1 Al": 2}, "bonds_to_the_slab_Å": {"N–Al": "2.17 to 2.18", "O–Al": "1.77"}, "to_the_nearest_other_copy_Å": "4.05", "mean_bader_charge_e": -0.99, "work_function_eV": 3.06, "largest_move_of_a_slab_atom_Å": 0.34, "structure_Å": "C -1.91 4.69 3.48; C -0.83 4.67 2.40; O -0.61 5.97 1.95; C 0.49 4.02 2.88; N 0.79 2.63 2.37; C 2.04 2.19 3.04; C -0.28 1.68 2.75; C 1.90 12.45 3.54; C 2.94 12.42 2.43; O 3.15 13.72 1.96; C 4.27 11.77 2.87; N 4.55 10.38 2.38; C 5.81 9.93 3.03; C 3.48 9.44 2.77"}}, {"copies": 3, "per_nm²": 2.0, "each_further_copy_eV": {"rev-vdW-DF2": 2.45, "r²SCAN+rVV10": 2.9, "optB88-vdW": 2.07, "RPBE": 5.38, "range": "3.31 eV, 103% of their mean size (0.83 eV without RPBE)", "signs": "agree"}, "mean_of_all_copies_eV": {"rev-vdW-DF2": 2.33, "r²SCAN+rVV10": 2.77, "optB88-vdW": 2.04, "RPBE": 4.92}, "in_rev-vdW-DF2": {"copies_by_their_bonds": {"N to 1 Al; O to 1 Al": 3}, "bonds_to_the_slab_Å": {"N–Al": "2.19 to 2.23", "O–Al": "1.77 to 1.79"}, "to_the_nearest_other_copy_Å": "3.02 to 3.46", "mean_bader_charge_e": -0.97, "work_function_eV": 2.76, "largest_move_of_a_slab_atom_Å": 0.47, "structure_Å": "C 2.43 6.22 3.90; C 3.14 5.95 2.58; O 3.34 7.15 1.88; C 4.49 5.21 2.76; N 4.54 3.79 2.29; C 5.89 3.27 2.63; C 3.56 2.96 3.03; C 8.90 6.47 3.98; C 9.53 6.20 2.62; O 9.66 7.41 1.92; C 10.90 5.49 2.72; N 10.93 4.04 2.34; C 12.27 3.51 2.67; C 9.94 3.28 3.14; C 1.00 10.52 3.60; C 2.33 11.09 3.08; O 2.19 11.73 1.85; C 3.34 9.94 3.04; N 4.70 10.25 2.48; C 5.19 11.53 3.04; C 5.62 9.17 2.94"}}, {"copies": 4, "per_nm²": 2.7, "each_further_copy_eV": {"rev-vdW-DF2": 3.06, "r²SCAN+rVV10": 3.51, "optB88-vdW": 2.69, "RPBE": 6.45, "range": "3.76 eV, 96% of their mean size (0.82 eV without RPBE)", "signs": "agree"}, "mean_of_all_copies_eV": {"rev-vdW-DF2": 2.51, "r²SCAN+rVV10": 2.95, "optB88-vdW": 2.2, "RPBE": 5.3}, "in_rev-vdW-DF2": {"copies_by_their_bonds": {"N to 1 Al; O to 1 Al": 4}, "bonds_to_the_slab_Å": {"N–Al": "2.19 to 2.24", "O–Al": "1.78 to 1.79"}, "to_the_nearest_other_copy_Å": "2.96 to 3.02", "mean_bader_charge_e": -0.96, "work_function_eV": 2.69, "largest_move_of_a_slab_atom_Å": 0.47, "structure_Å": "C 2.28 6.10 3.91; C 2.95 5.96 2.55; O 2.98 7.21 1.92; C 4.37 5.36 2.64; N 4.54 3.93 2.22; C 5.94 3.56 2.51; C 3.66 3.04 3.00; C 8.64 6.10 3.91; C 9.32 5.96 2.55; O 9.35 7.21 1.92; C 10.74 5.36 2.64; N 10.90 3.93 2.22; C 12.31 3.56 2.51; C 10.03 3.04 3.00; C -3.73 12.11 4.22; C -3.38 11.59 2.81; O -4.49 11.69 1.97; C -2.85 10.14 2.91; N -1.42 10.04 2.52; C -0.62 10.94 3.38; C -0.90 8.68 2.80; C 2.64 12.10 4.22; C 2.99 11.59 2.81; O 1.88 11.68 1.97; C 3.52 10.14 2.91; N 4.95 10.04 2.52; C 5.75 10.94 3.38; C 5.47 8.68 2.80"}}, {"copies": 5, "per_nm²": 3.4, "each_further_copy_eV": {"rev-vdW-DF2": 4.49, "r²SCAN+rVV10": 5.03, "optB88-vdW": 4.09, "RPBE": 6.7, "range": "2.61 eV, 51% of their mean size (0.94 eV without RPBE)", "signs": "agree"}, "mean_of_all_copies_eV": {"rev-vdW-DF2": 2.91, "r²SCAN+rVV10": 3.37, "optB88-vdW": 2.58, "RPBE": 5.58}, "in_rev-vdW-DF2": {"copies_by_their_bonds": {"N to 1 Al; O to 1 Al": 3, "O to 1 Al": 2}, "bonds_to_the_slab_Å": {"N–Al": "2.13 to 2.15", "O–Al": "1.75 to 1.79"}, "to_the_nearest_other_copy_Å": "2.91 to 3.18", "mean_bader_charge_e": -0.91, "work_function_eV": 3.0, "largest_move_of_a_slab_atom_Å": 0.56, "structure_Å": "C 1.78 6.17 3.81; C 2.63 5.99 2.55; O 2.89 7.26 1.99; C 3.96 5.28 2.84; N 4.19 3.88 2.34; C 5.57 3.47 2.75; C 3.27 2.99 3.06; C 10.09 6.72 4.24; C 9.98 6.16 2.81; O 9.95 7.23 1.89; C 11.20 5.23 2.61; N 10.97 3.81 2.16; C 12.23 3.09 2.45; C 9.91 3.15 2.97; C -4.77 11.16 4.35; C -3.89 11.28 3.10; O -4.67 11.43 1.96; C -2.95 10.07 3.06; N -1.62 10.26 2.37; C -1.07 11.55 2.81; C -0.68 9.20 2.83; C 4.13 11.90 3.13; C 2.83 11.13 3.03; O 2.01 11.65 2.00; C 2.06 11.27 4.36; N 2.81 10.82 5.53; C 2.26 11.37 6.76; C 2.86 9.37 5.60; C 5.85 8.79 2.91; C 6.54 7.48 3.29; O 6.52 6.53 2.24; C 5.85 7.05 4.62; N 6.00 5.70 5.14; C 7.37 5.27 5.30; C 5.25 5.55 6.38"}}, {"copies": 6, "per_nm²": 4.1, "each_further_copy_eV": {"rev-vdW-DF2": 3.95, "r²SCAN+rVV10": 4.51, "optB88-vdW": 3.54, "RPBE": 6.11, "range": "2.57 eV, 57% of their mean size (0.97 eV without RPBE)", "signs": "agree"}, "mean_of_all_copies_eV": {"rev-vdW-DF2": 3.08, "r²SCAN+rVV10": 3.56, "optB88-vdW": 2.74, "RPBE": 5.67}, "in_rev-vdW-DF2": {"copies_by_their_bonds": {"O to 1 Al": 4, "N to 1 Al; O to 1 Al": 2}, "bonds_to_the_slab_Å": {"N–Al": "2.10 to 2.18", "O–Al": "1.74 to 1.77"}, "to_the_nearest_other_copy_Å": "2.85 to 3.35", "mean_bader_charge_e": -0.87, "work_function_eV": 3.44, "largest_move_of_a_slab_atom_Å": 0.42, "structure_Å": "C -0.39 10.94 3.66; C -1.82 11.03 3.12; O -2.00 10.19 1.98; C -2.93 10.65 4.12; N -2.77 11.14 5.50; C -4.06 11.44 6.11; C -2.05 10.20 6.34; C 1.10 2.66 4.41; C 1.61 3.10 3.04; O 1.02 2.36 1.98; C 3.13 2.97 3.04; N 3.90 3.95 2.21; C 3.42 5.31 2.52; C 5.29 3.81 2.67; C 3.21 8.65 2.97; C 3.81 10.04 3.12; O 4.72 10.33 2.08; C 4.59 10.15 4.45; N 3.88 9.64 5.63; C 4.76 9.63 6.79; C 2.65 10.36 5.94; C 7.73 8.11 3.12; C 6.96 6.80 3.08; O 6.06 6.77 1.99; C 6.21 6.59 4.42; N 6.71 5.48 5.24; C 5.82 5.22 6.35; C 8.06 5.73 5.72; C 7.17 1.91 4.29; C 8.03 1.87 3.01; O 7.25 1.85 1.83; C 8.99 3.06 3.06; N 10.28 2.91 2.33; C 11.11 4.06 2.75; C 10.91 1.63 2.73; C -1.64 7.40 3.51; C -0.17 7.13 3.24; O 0.00 6.30 2.10; C 0.55 6.44 4.42; N 0.47 7.14 5.71; C -0.64 6.66 6.53; C 1.72 6.98 6.45"}}], "denser_layers": "With 7 copies PET-MAD's relaxations left no such layer: two copies came within bonding distance (25 starts); one of the slab's atoms left its site (7 starts). DFT didn't try that count. So the last row is where the search ended, and a real layer may saturate before or after it.", "unevenness": "In rev-vdW-DF2 these counts lie above patches of a thinner and a denser layer: 5 (0.27 eV a cell). Either the copies gather into islands, or the cell or the search missed a lower arrangement.", "whether_the_methods_agree_on_further_copies": {"margin_eV": 0.05, "on_each_member's_sign": {"agree": 6, "disagree": 0}, "on_each_pair's_order": {"agree": 11, "disagree": 1, "too_close_to_tell": 3}}, "run_times": ["a search for a fragment's layers with the learned potential PET-MAD (290 atoms): 12,324 s on 16 vCPUs (Intel Xeon).", "anneals by molecular dynamics, and relaxations with a learned potential, and not DFT, 6 runs (157 to 252 atoms): 44 to 118 s each on one shared H100.", "relaxations with a learned potential, and not DFT, 6 runs (157 to 252 atoms): 2 to 3 s each on one shared H100.", "rev-vdW-DF2 relaxation of a slab in our DFT code, 25 runs (138 to 252 atoms): 83 to 1,073 s each on 16 vCPUs (AMD EPYC, Intel Xeon).", "a run of our DFT code that needed more memory, 3 runs (157 to 195 atoms): 339 to 679 s each on 16 vCPUs (AMD EPYC, Intel Xeon).", "rev-vdW-DF2 single point on a slab in our DFT code, with a search for lower electronic states, 6 runs (157 to 252 atoms): 389 to 819 s each on 32 vCPUs (AMD EPYC, Intel Xeon).", "r²SCAN+rVV10 single point on a slab in our DFT code, with a search for lower electronic states, 4 runs (138 to 195 atoms): 339 to 592 s each on 16 vCPUs (AMD EPYC, Intel Xeon).", "optB88-vdW single point on a slab in our DFT code, with a search for lower electronic states, 4 runs (138 to 195 atoms): 152 to 270 s each on 16 vCPUs (AMD EPYC, Intel Xeon).", "RPBE single point on a slab in our DFT code, with a search for lower electronic states, 4 runs (138 to 195 atoms): 102 to 354 s each on 16 vCPUs (AMD EPYC, Intel Xeon).", "rev-vdW-DF2 single point on a slab in our DFT code, with a search for lower electronic states, 2 runs (138 atoms): 90 to 784 s each on 16 vCPUs (AMD EPYC).", "r²SCAN+rVV10 single point on a slab in our DFT code, with a search for lower electronic states, 3 runs (214 to 252 atoms): 261 to 1,507 s each on 32 vCPUs (AMD EPYC, Intel Xeon).", "optB88-vdW single point on a slab in our DFT code, with a search for lower electronic states, 3 runs (214 to 252 atoms): 99 to 161 s each on 32 vCPUs (AMD EPYC).", "RPBE single point on a slab in our DFT code, with a search for lower electronic states, 3 runs (214 to 252 atoms): 99 to 199 s each on 32 vCPUs (AMD EPYC, Intel Xeon)."]}